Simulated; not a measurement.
{"formula": "KCuZrS3", "space_group": "Cmcm", "property": "point defect", "of": {"defect": "N on S's site", "site": ["S", "8f", 0, 0.379, 0.5544]}, "method": {"name": "HSE06 supercell at one k-point, with the atoms held where r²SCAN left them after a search in PBEsol, and corrected for its size", "program": "VASP 6.6.1, with our DFT code for the band gap and the permittivities, and pydefect 0.10.1 for the correction"}, "notes": ["Charges from +1 to −1 were calculated, in a supercell of 60 atoms whose images lie 9.8 Å apart. There, at one mean-value k-point, away from Γ, VASP relaxed eleven defect structures with PBEsol, and then, with r²SCAN, the best at each charge that the defect held. A relaxation stops, often at its first step in the second functional, once it is predicted to gain under 4 meV more in the first or 8 meV in the second, and that gain is counted. One that runs out of steps may have up to 50 meV left. The size correction (after Kumagai and Oba) uses a static permittivity of 7 to 56 by axis. Of two sites it is on the one that is lowest at a charge of −1, by 0.41 eV in PBEsol. Its other charges were started only there, and on another site its levels may differ.", "Only the nearest neighbours are listed, so longer bonds may be left out.", "A shallow level's depth isn't the hybrid's own, since the model takes its mass and permittivity from the study in r²SCAN.", "The remaining notes are on the crystal's structure and ground state.", "r²SCAN puts Cu's and Ag's filled d levels too high, so such a compound's gap is typically 0.6 to 1.1 eV too narrow, and can close."], "caution": "Some of these results are doubtful; see the notes after them.", "values": {"host_band_gap_eV": 1.49, "stable_charges": [0, -1], "transition_levels": [{"charges": "0/-1", "above_valence_band_eV": 0.01, "below_conduction_band_eV": 1.48, "kind": "shallow acceptor"}]}, "structure": {"cell": {"a": 3.753, "b": 14.108, "c": 9.807}, "sites": [["K", "4c", 0, 0.2557, 0.25], ["Cu", "4c", 0, 0.5342, 0.25], ["Zr", "4a", 0, 0, 0], ["S", "4c", 0, 0.9368, 0.25], ["S", "8f", 0, 0.379, 0.5544]], "relaxed_in": "r²SCAN", "starting_structure": "a calculated one from the Materials Project"}, "ground_state": {"method": "r²SCAN", "program": "our DFT code", "energy_above_hull_meV_per_atom": 0, "magnetic_order": "none"}, "notes_on_the_results": {"notes": ["VASP then ran HSE06 on three of the defect's structures and on the perfect cell, with the atoms held. Those are the states that were stable in r²SCAN or might become so, and the hybrid hasn't tested any other charge. The valence-band top is the perfect cell's highest level, moved by r²SCAN's step from its k-point to the true top, and the gap of 1.5 eV is HSE06's by our DFT code.", "As the Fermi level rises through the gap, the defect's charge goes from 0 to −1. (0/−1) is shallow: no deeper state of its hole was found, and a hydrogen-like model with a calculated band mass of 0.61 free-electron masses binds it by roughly 0.012 eV. No positive state was found to be stable in the gap (though the crossing (+1/−1) lies only 0.02 eV inside the valence band).", "Counting from the valence-band top, the study from r²SCAN's energies, in the same gap, has (0/−1) shallow, about 0.012 eV from the valence-band top by a hydrogen-like model.", "At a charge of −1, it has 2 Zr at 2.02 Å and 1 Cu at 2.04 Å, where S had 1 Cu at 2.28 Å and 2 Zr at 2.59 Å, and lies 0.5 Å off the site.", "In HSE06 some of the charge is in a band at a charge of 0, so that state is left out.", "These further numbers aren't settled. A state at a charge of 0 isn't counted, since some of the charge is in a band. If it is counted, then by HSE06's own states, at +1, 0 and −1, (0/−1) lies 0.04 eV above the valence-band top. The energy of so spread a hole depends on the cell. At its one k-point, the perfect crystal's highest filled level lies 0.12 eV below the valence-band top, and the hole gains up to 0.10 eV by exchange with itself."], "on_the_method": {"known_error": "Only two deep acceptors' levels were checked, which were 0.06 and 0.13 eV deeper than measured."}}, "run_times": {"this_property": ["Our DFT code, r²SCAN single point (12 atoms, 48 k-points): 14 s on 4 vCPUs (Intel Xeon Platinum 8375C).", "Our DFT code, HSE06 single point with band energies (12 atoms, 81 k-points, bands at 2 k-points): 2.0 min on 16 vCPUs (Intel Xeon).", "Our DFT code, r²SCAN single point with band energies (12 atoms, 80 k-points, bands at 4 k-points): 18 s on 4 vCPUs (Intel Xeon).", "Our DFT code, r²SCAN DFPT Γ-point phonons, permittivity and Born charges with their ground state (12 atoms, 120 k-points, 675-point k-mesh for the density and further k-points of its own for the field's response): 2.8 min on 16 vCPUs (AMD EPYC).", "pydefect, finite-size charge corrections, 12 runs: 2 to 5 s each on 4 vCPUs, summing to 40 s.", "Its runs, timed or not, include those on the perfect crystal, and the semilocal search for the defect's structures."]}}